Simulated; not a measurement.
{"formula": "Be(OH)2", "space_group": "P2_12_12_1", "property": "Seebeck coefficient against doping and temperature", "of": {"carriers": "electrons"}, "method": {"name": "Boltzmann equation at a constant relaxation time, on r²SCAN's bands with spin–orbit coupling", "program": "The DFT code and BoltzTraP2 26.3.1", "known_error": "In our only tests with gaps over 1 eV in r²SCAN, on three oxides and TiCoSb, whose gaps reach 2.2 eV, it fell short of all 14 measured coefficients, typically by a third."}, "notes": ["BoltzTraP2 interpolated the bands from 122 k-points that symmetry leaves distinct, and misses further points near the edges by about 1 meV.", "Each mass is that of one parabolic band with as many electrons and the same conductivity or Seebeck coefficient.", "The values without an axis are for grains of all orientations side by side.", "While one sign of carrier conducts, the coefficient depends on how the relaxation time changes with energy, and not on its length. The second set of values has scattering in proportion to the density of states, which in doped crystals missed measurements by more, nearly always falling short, and sometimes had the wrong sign.", "The highest power factor is sought among the dopings of 10¹⁷ to 10²¹ per cm³ that give the coefficient the carriers' own sign, and leave the Fermi level within 0.5 eV of the gap.", "Doping only moves the Fermi level in the static crystal's bands, which is crude at 10²¹ per cm³. Phonon drag and polarons are left out, and whether the crystal can be so doped or so heated isn't calculated.", "The remaining notes are on the crystal's structure and ground state.", "The gap in r²SCAN is typically 20 to 30% too narrow, by our tests."], "caution": "Some of these results are doubtful; see the notes after them.", "values": {"net_doping_per_cm3": [1e+18, 1e+19, 1e+20, 1e+21], "seebeck_coefficient_microvolt_per_K": {"300 K": [-413, -221, -73, null], "600 K": [-503, -307, -131, null], "900 K": [-556, -359, -174, null]}, "seebeck_coefficient_with_scattering_by_density_of_states_microvolt_per_K": {"300 K": [-364, -178, -49, null], "600 K": [-455, -261, -94, null], "900 K": [-507, -311, -131, null]}, "seebeck_coefficient_by_axis_microvolt_per_K": {"a": {"300 K": [-413, -221, -73, null], "600 K": [-503, -307, -131, null], "900 K": [-556, -359, -174, null]}, "b": {"300 K": [-413, -221, -73, null], "600 K": [-503, -307, -131, null], "900 K": [-557, -360, -174, null]}, "c": {"300 K": [-413, -221, -73, null], "600 K": [-503, -307, -131, null], "900 K": [-556, -359, -174, null]}}, "conductivity_over_relaxation_time_1e18_per_ohm_m_s": {"300 K": [0.052, 0.52, 5.0, null], "600 K": [0.051, 0.51, 4.9, null], "900 K": [0.049, 0.49, 4.8, null]}, "conductivity_over_relaxation_time_by_axis_1e18_per_ohm_m_s": {"a": {"300 K": [0.051, 0.51, 4.9, null], "600 K": [0.05, 0.5, 4.9, null], "900 K": [0.049, 0.49, 4.8, null]}, "b": {"300 K": [0.052, 0.51, 5.0, null], "600 K": [0.05, 0.5, 4.9, null], "900 K": [0.049, 0.49, 4.8, null]}, "c": {"300 K": [0.053, 0.53, 5.1, null], "600 K": [0.052, 0.52, 5.0, null], "900 K": [0.05, 0.5, 4.9, null]}}, "fermi_level_above_the_conduction_band_bottom_eV": {"300 K": [-0.06, 0.01, 0.14, null], "600 K": [-0.17, -0.05, 0.12, null], "900 K": [-0.31, -0.12, 0.1, null]}, "conductivity_mass_in_electron_masses": {"300 K": [0.54, 0.55, 0.56, null], "600 K": [0.56, 0.56, 0.57, null], "900 K": [0.57, 0.57, 0.58, null]}, "seebeck_mass_in_electron_masses": {"300 K": [0.53, 0.53, 0.54, null], "600 K": [0.54, 0.54, 0.54, null], "900 K": [0.54, 0.54, 0.55, null]}, "highest_power_factor_over_relaxation_time_1e10_W_per_m_K2_s": {"300 K": 3.0, "600 K": 8.5, "900 K": 15}, "doping_at_that_power_factor_per_cm3": {"300 K": 4e+19, "600 K": 9e+19, "900 K": 2e+20}, "seebeck_coefficient_at_that_power_factor_microvolt_per_K": {"300 K": -130, "600 K": -136, "900 K": -134}, "gap_of_these_bands_eV": 6.21}, "structure": {"cell": {"a": 4.506, "b": 4.632, "c": 6.964}, "sites": [["Be", "4a", 0.0373, 0.1992, 0.1265], ["O", "4a", 0.1573, 0.9059, 0.2274], ["O", "4a", 0.1811, 0.6099, 0.5513], ["H", "4a", 0.1443, 0.0781, 0.7822], ["H", "4a", 0.2277, 0.4067, 0.5701]], "relaxed_in": "r²SCAN", "starting_structure": "a measured one from the Crystallography Open Database"}, "ground_state": {"method": "r²SCAN", "program": "dft", "energy_above_hull_meV_per_atom": 0, "magnetic_order": "none"}, "notes_on_the_results": {"notes": ["The bands have a gap of 6.21 eV, against a gap of 6.21 eV without spin–orbit coupling.", "Within 0.3 eV of their bottom, the conduction bands have minima at Γ (one valley).", "A null Seebeck coefficient at one doping is where the Fermi level would lie over 0.5 eV beyond the gap, which wasn't calculated."]}, "run_times": {"this_property": ["r²SCAN+SOC single point with band energies, 3 runs (20 atoms, 72 k-points): from 9 s (bands at 27 k-points) to 16 s (bands at 59 k-points) on 16 vCPUs (AMD EPYC), summing to 38 s.", "BoltzTraP2, band interpolation and Boltzmann transport (20 atoms, 18 bands, 122 irreducible k-points): 8 s on 4 vCPUs (AMD EPYC).", "BoltzTraP2, band interpolation and search for valleys (20 atoms, 18 bands, 122 irreducible k-points): 4 s on 4 vCPUs (AMD EPYC).", "Together these used 11 vCPU-minutes."]}}